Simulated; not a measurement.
{"formula": "RbBr", "space_group": "Fm-3m", "property": "spin–orbit splittings at the band edges", "method": {"name": "r²SCAN with spin–orbit coupling", "program": "dft", "known_error": "In our tests on 11 semiconductors with no atom heavier than tellurium, r²SCAN's split-off energies were typically 5% under the measured ones (in Carrier and Wei, arXiv:cond-mat/0403409), while its gaps are usually too narrow, and its spin splittings have had only one test against measurement (Sakano et al., arXiv:1205.3005)."}, "notes": ["The bands, and so the gap, were made self-consistent with spin–orbit coupling, with no atom moved.", "The crystal has an inversion, which with time reversal keeps every level twofold, so no band's spins are split.", "The remaining notes are on the crystal's structure and ground state.", "The gap of a halide in r²SCAN+rVV10 is typically 25 to 35% too narrow, by our tests."], "structure": {"cell": {"a": 6.847}, "sites": [["Rb", "4a", 0, 0, 0], ["Br", "4b", 0.5, 0.5, 0.5]], "relaxed_in": "r²SCAN+rVV10", "starting_structure": "a measured one from the Crystallography Open Database"}, "values": {"r²SCAN_gap_without_the_coupling_eV": 4.98, "r²SCAN_gap_with_the_coupling_eV": 4.82, "valence_top_at": "Γ", "conduction_bottom_at": "Γ", "valence_split_off_energy_eV": 0.49, "valence_spin_splitting_meV": 0, "valence_spin_splitting_coefficient_α_eV_Å": 0, "conduction_spin_splitting_meV": 0, "conduction_spin_splitting_coefficient_α_eV_Å": 0}, "measured": ["The measured band gap is 7.5 eV, at 300 K, taken here to be of the form with space group Fm-3m (quoted by Mishra and Makov, Materials, 2022).", "Another published value of the band gap is 7.2 eV, at an unstated temperature, taken here to be of the form with space group Fm-3m (quoted by Aguado et al., arXiv:cond-mat/9809176, 1998).", "A measured gap includes the effects of vibrations and of spin–orbit coupling, which usually narrow it, and an optical one is lower again by the exciton's binding. Where the gap is indirect, a value that isn't said to be direct or indirect may be the lowest direct gap.", "Measured: band gap 7.4 eV (rocksalt).", "Measured: band gap 7.2 eV (NaCl structure)."], "ground_state": {"method": "r²SCAN+rVV10", "program": "dft", "energy_above_hull_meV_per_atom": 0, "magnetic_order": "none"}, "notes_on_the_results": {"notes": ["Without the coupling, the valence edge at Γ is a threefold level. With it, the edge there is fourfold, counting spins, and a twofold level lies 490 meV lower, which is the split-off energy.", "Without the coupling, the conduction edge isn't a threefold level that lies clear of the other bands, so it gets no split-off energy.", "The remaining notes are on the crystal's structure and ground state.", "The paper that quotes that gap has it only as the heading of a column, which also lists two silver halides' gaps at about the values that optical absorption gives at 4.2 K (Joesten, thesis, 1966)."]}, "run_times": {"this_property": ["r²SCAN single point, 2 runs (2 atoms): 4 s (5×5×5 k-mesh) and 4 s (8×8×8 k-mesh) on 4 vCPUs (AMD EPYC).", "r²SCAN single point with band energies, 2 runs (2 atoms, 5×5×5 k-mesh): 4 s (bands at 47 k-points) and 4 s (bands at 2 k-points) on 4 vCPUs (AMD EPYC).", "r²SCAN+SOC single point with band energies (2 atoms, 5×5×5 k-mesh, with a search for the band edges over many further k-points): 6 s on 4 vCPUs (AMD EPYC).", "Together these used 88 vCPU-seconds."]}}